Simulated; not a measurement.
{"formula": "Ag3SnCl7", "space_group": "Cm", "property": "effective masses", "method": {"name": "r²SCAN+rVV10 without spin–orbit coupling or phonons, as the bare bands' conductivity masses, averaged over each edge's carriers at 300 K", "program": "Our DFT code and BoltzTraP2 26.3.1", "known_error": "We have no test on bands as narrow as its holes', whose masses depend strongly on the functional, and whose real carriers often hop as small polarons, while in our tests the electrons' masses of 12 semiconductors were 8% off HSE06's."}, "notes": ["A carrier's mass is the harmonic mean over directions.", "The distance to the next band is the least at one k-point, among the states within 0.1 eV of the edge.", "Spin–orbit coupling on its heavy atoms can change the masses markedly.", "Coordinates of k are in the reciprocal axes of the conventional cell.", "The remaining notes are on the crystal's structure and ground state.", "r²SCAN+rVV10 puts Cu's and Ag's filled d levels too high, so such a compound's gap is typically 1 to 2 eV too narrow, and can close."], "caution": "The crystal's structure or ground state is in some doubt; see the notes after the results.", "values": {"electron_mass_mₑ": 0.51, "electron_masses_by_direction_mₑ": {"along b": 0.39, "at 5° from [10−1]": 0.51, "at 12° from [101]": 0.73}, "electron_density_of_states_mass_mₑ": 0.51, "effective_density_of_conduction_states_at_300_K_per_cm3": 9e+18, "conduction_bottom_at": "Γ", "distance_to_the_next_conduction_band_eV": 1.84, "hole_mass_mₑ": 3.4, "hole_masses_by_direction_mₑ": {"along b": 1.6, "at 19° from c": 6.5, "at 19° from the normal to the bc plane": 13}, "hole_density_of_states_mass_mₑ": 4.3, "effective_density_of_valence_states_at_300_K_per_cm3": 2.2e+20, "valence_top_at": "zone-boundary point k = (0, 0, 0.5)", "distance_to_the_next_valence_band_eV": 0.27}, "structure": {"cell": {"a": 8.486, "b": 10.08, "c": 6.357, "beta": 104.87}, "sites": [["Ag", "2a", 0, 0, 0], ["Ag", "4b", 0.0451, 0.2545, 0.4313], ["Sn", "2a", 0.5275, 0, 0.9174], ["Cl", "2a", 0.0268, 0, 0.4061], ["Cl", "2a", 0.3298, 0, 0.1349], ["Cl", "2a", 0.7337, 0, 0.7011], ["Cl", "4b", 0.1844, 0.3209, 0.1388], ["Cl", "4b", 0.3754, 0.1775, 0.6865]], "relaxed_in": "r²SCAN+rVV10", "starting_structure": "a calculated one from the Alexandria database"}, "ground_state": {"method": "r²SCAN+rVV10", "program": "our DFT code", "energy_above_hull_meV_per_atom": 57, "magnetic_order": "none"}, "repeats": [{"of": "a calculation of effective masses", "report": ["Carrier masses, on the structure that our DFT code relaxed, by BoltzTraP2 on VASP's bands in r²SCAN+rVV10 without spin–orbit coupling, whose gap is 1.44 eV. They are averaged over the carriers in all of a band edge's valleys at 300 K, with one relaxation time. Below, k is in the reciprocal axes of the conventional cell.", "Electrons, whose edge lies at Γ: 0.39 mₑ along b, 0.52 at 5° from [10−1] and 0.73 at 11° from [101], with a harmonic mean of 0.51. Their density-of-states mass, with all bands and valleys, is 0.51 mₑ. At the edge's own wavevector, the next band lies 1.91 eV higher. Among the states within 0.1 eV of the edge, that vertical distance falls to about 1.83 eV.", "Holes, whose edge lies at the zone-boundary point k = (0, 0, 0.5): 1.57 mₑ along b, 6.52 at 19° from c and 12.8 at 19° from the normal to the bc plane, with a harmonic mean of 3.46. Their density-of-states mass, with all bands and valleys, is 4.30 mₑ. At the edge's own wavevector, the next band lies 0.51 eV lower. Among the states within 0.1 eV of the edge, that vertical distance falls to about 0.27 eV.", "Each run chooses its own uniform k-mesh, which here has 200 points, so part of any difference from another run may be the mesh's."], "run_times": {"this_calculation": ["BoltzTraP2, band interpolation and Boltzmann transport (11 atoms, 3 bands, 626 irreducible k-points): 23 s on 4 vCPUs (AMD EPYC)."]}}], "notes_on_the_results": {"notes": ["The remaining notes are on the crystal's structure and ground state.", "The crystal's relaxation moved far from the starting structure.", "Started from a learned potential's guess instead, DFT relaxes the crystal into another form, with space group Cm and 24.95 Å³ per atom, which is 3 meV per atom lower."]}, "run_times": {"this_property": ["Our DFT code, r²SCAN+rVV10 single point with band energies, 6 runs (11 atoms, 40 k-points): from 11 s (bands at 63 k-points) to 55 s (bands at 320 k-points) on 16 vCPUs (Intel Xeon), summing to 3.1 min.", "BoltzTraP2, band interpolation and Boltzmann transport (11 atoms, 3 bands, 632 irreducible k-points): 30 s on 4 vCPUs (AMD EPYC).", "Together these used 52 vCPU-minutes."]}}